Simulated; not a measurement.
{"formula": "RbLiCuF6", "space_group": "Imma", "property": "a calculation that gave no result", "of": {"calculation": "a fit to the energies of spin orders", "settings": {"transition": "Néel"}}, "method": {"name": "a fit to the energies of spin orders, for the crystal as relaxed in r²SCAN", "program": "The DFT code for the ground state"}, "notes": ["The remaining notes are on the crystal's structure and ground state.", "r²SCAN can choose the wrong magnetic order, or give one to a crystal that really has none."], "caution": "The crystal's structure or ground state is in some doubt; see the notes after the results.", "structure": {"cell": {"a": 6.676, "b": 7.315, "c": 10.128}, "sites": [["Rb", "4e", 0, 0.25, 0.5999], ["Li", "4c", 0.25, 0.25, 0.25], ["Cu", "4a", 0, 0, 0], ["F", "4e", 0, 0.25, 0.3293], ["F", "4e", 0, 0.25, 0.9416], ["F", "16j", 0.193, 0.0437, 0.1179]], "relaxed_in": "r²SCAN", "starting_structure": "a calculated one from the Alexandria database"}, "ground_state": {"method": "r²SCAN", "program": "dft", "energy_above_hull_meV_per_atom": 58, "magnetic_order": "antiferromagnetic"}, "notes_on_the_results": {"notes": ["The calculation in r²SCAN gave no ordering temperature. The couplings were to be fitted to the energies of collinear orders. 14 runs were made, in cells of up to 36 atoms, of which 4 are left out, for moments that changed their sizes or directions. The k-meshes have 36 to 72 points. That leaves too few to fix the couplings, so there are no values. Spins that turn over or change size with their order don't follow a Heisenberg model.", "The remaining notes are on the crystal's structure and ground state.", "Started from a learned potential's guess instead, DFT relaxes the crystal into another form, with space group C2/m and 13.54 Å³ per atom, which is 4 meV per atom lower.", "Without a U, the gap in r²SCAN of a compound with moments on an open d shell can be several times too narrow."]}, "run_times": {"this_calculation": ["r²SCAN single point, 16 runs (spin-polarised): from 4 s (18 atoms, 72 k-points) to 38 s (36 atoms, 36 k-points) on 16 vCPUs, summing to 5.7 min.", "r²SCAN single point, 2 runs (18 atoms, 72 k-points, spin-polarised): 41 to 46 s each on 4 vCPUs (Intel Xeon).", "Together these used 96 vCPU-minutes."]}}